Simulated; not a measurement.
{"formula": "LaYCu2O2S2", "space_group": "P4mm", "property": "refractive index and optical absorption", "method": {"name": "r²SCAN by independent particles, moved to HSE06's gap, without excitons, local fields, phonons or spin–orbit coupling", "program": "dft", "known_error": "In our tests on 54 crystals with direct gaps over 1.2 eV, it missed the refractive index measured below the gap by 3% on average, while Abbe numbers were about a quarter too high, and absorption near the edge was often only half the measured."}, "notes": ["r²SCAN misplaces the f levels of La, so the transitions from or to them are unreliable.", "The onsets share the error of HSE06's gap. In our tests on 80 compounds of Cu or Ag, HSE06 missed the measured gap by 0.35 eV on average, and was usually too narrow.", "The remaining notes are on the crystal's structure and ground state.", "r²SCAN binds monovalent Cu in oxides too weakly against divalent Cu and the metal, by about 0.1 eV for each Cu atom in our test against measurement. So it makes Cu₂O unstable against CuO and Cu, though the real one is stable.", "r²SCAN puts Cu's and Ag's filled d levels too high, so such a compound's gap is typically 0.6 to 1.1 eV too narrow, and can close."], "structure": {"cell": {"a": 3.898, "c": 8.435}, "sites": [["La", "1a", 0, 0, 0], ["Y", "1b", 0.5, 0.5, 0.285], ["Cu", "2c", 0.5, 0, 0.6387], ["O", "2c", 0.5, 0, 0.1568], ["S", "1a", 0, 0, 0.4778], ["S", "1b", 0.5, 0.5, 0.8089]], "relaxed_in": "r²SCAN", "starting_structure": "a calculated one from the Open Quantum Materials Database"}, "values": {"refractive_index_at_long_wavelengths": 2.5, "electronic_permittivity": 6.25, "refractive_index_at_589_nm": 2.65, "refractive_index_at_589_nm_by_polarisation": {"across c": 2.71, "along c": 2.54}, "birefringence_at_long_wavelengths": 0.114, "birefringence_at_589_nm": 0.162, "abbe_number": null, "onset_of_direct_absorption_at_1_per_μm_eV": 2.73, "onset_above_band_gap_eV": 0.07, "onset_of_direct_absorption_at_10_per_μm_eV": 3.6, "direct_absorption_at_589_nm_per_μm": 0, "efficiency_of_an_ideal_solar_cell_0.5_μm_thick_by_direct_absorption_percent": 8.1}, "ground_state": {"method": "r²SCAN", "program": "dft", "energy_above_hull_meV_per_atom": 29, "magnetic_order": "none"}, "notes_on_the_results": {"notes": ["Every transition is moved up by 0.73 eV, which makes the least direct gap 2.66 eV, as in HSE06. That is also its band gap.", "The transition across r²SCAN's least direct gap, at Γ, is allowed: its Kane energy 2|p|²/m is 1.27 eV, as a mean over polarisations (1.9 across c and 0.00 along c). That is summed over the 2 transitions within about 0.03 eV of the lowest.", "Some polarisation reaches 1 per μm at 2.70 eV, and at 3.15 eV all of them do, a spread of 0.45 eV. By axis, it is first reached at 2.70 eV across c and 3.15 eV along c.", "Up to 10 eV, the mean ε₂, smoothed, has peaks of 8.3 at 4.5 eV and 9.6 at 7.7 eV.", "The mean index rises by 0.1560 from 656 to 486 nm, for an Abbe number of 10.6, which doesn't count, since the crystal absorbs at or near those wavelengths.", "Sunlight (AM1.5G) offers 4.4 mA/cm² above the band gap of 2.66 eV, of which a film 500 nm thick on a mirror, with no reflection at its front, absorbs 3.8. With only the radiative loss of a perfect absorber with that gap, a film's efficiency would be 8.1%."]}, "run_times": {"this_property": ["HSE06 single point (8 atoms, 64 k-points): 11 s on 16 vCPUs (AMD EPYC).", "r²SCAN single point with independent-particle optics, 2 runs (8 atoms, 128 k-points): 14 s (1 k-point for the optics, 30 empty bands) and 96 s (44 empty bands) on 4 vCPUs (AMD EPYC).", "Together these used 10 vCPU-minutes."]}}